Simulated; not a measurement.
{"formula": "HoCoGe", "space_group": "Pnma", "property": "phonon spectrum", "method": {"name": "harmonic phonons by finite displacements in r²SCAN", "program": "Our DFT code for the forces and phonopy 4.13 for the interpolation, with our own scripts for the force constants and sums", "known_error": "In our tests on crystals that r²SCAN makes magnetic metals, the highest optical frequency at Γ, without any longitudinal shift, was typically 4% from the measured one and at worst 19% (12 crystals), but it gave a stable ferromagnet (hcp Co) a large imaginary mode in two programs."}, "notes": ["The force constants are from frozen waves at 10 distinct wavevectors, on a superlattice that is at least 14 Å across.", "The electrons are smeared by 0.15 eV, which weakens any anomaly that comes from the Fermi surface.", "The sums over the modes are given whether or not the crystal survives to each temperature, and leave out anharmonicity, thermal expansion, the electrons' part and the spins' part.", "The sums also lack the part of the 4f electrons that are held in the core.", "The k-points can move a metal's low modes far: in our tests a denser mesh raised one by half in one metal, and made a large imaginary one real in another.", "The spectrum is that of this magnetic state, and weak moments that the real metal lacks could hide an instability.", "An instability that the Fermi surface causes between the calculated wavevectors could be missed, as could a weak one to a uniform strain.", "The Debye temperature is that of a Debye spectrum with the same mean frequency, and can lie far from the usual one, which rests on the sound waves.", "The dispersion's lines are in the reciprocal axes of the conventional cell, and run from Γ up to the wave that doubles the primitive cell. A point with * is interpolated, which is least sure for the lowest branches, and can make a real mode imaginary.", "Wavevectors q are in the reciprocal axes of the conventional cell.", "Our tests of these vibrations against measurement had no crystal with a partly filled 4f shell in the core.", "The remaining notes are on the crystal's structure and ground state.", "A real form can lie above another if it is made at high pressure or temperature. DFT can also misrank two forms, as r²SCAN puts rutile above anatase, and hcp Co above bcc.", "Ho is calculated as trivalent, with its 4f electrons held in the core, so their moment and levels are left out. Its PAW file is pslibrary's, regenerated with an added f projector that was set by agreement with VASP.", "r²SCAN puts the magnetic metals Cr, Fe and Co too low in energy beside many of their compounds, so one that has been made can seem unstable, most of all where that element is among its competing phases.", "A non-collinear magnetic order, of which none was calculated, may be lower.", "r²SCAN can give a metal moments that are too large, or that the real one lacks, and can choose the wrong order."], "caution": "The crystal's structure or ground state is in some doubt; see the notes after the results.", "structure": {"cell": {"a": 6.918, "b": 4.258, "c": 7.064}, "sites": [["Ho", "4c", 0.0178, 0.25, 0.2016], ["Co", "4c", 0.3416, 0.25, 0.9315], ["Ge", "4c", 0.2028, 0.25, 0.6021]], "relaxed_in": "r²SCAN", "starting_structure": "a calculated one from the Materials Project"}, "values": {"has_imaginary_modes": false, "highest_frequency_cm-1": 225, "optical_frequencies_at_gamma_cm-1": [88, 91, 93, 99, 101, 101, 106, 112, 124, 129, 131, 132, 144, 145, 146, 147, 151, 158, 158, 165, 170, 179, 183, 185, 190, 200, 200, 211, 214, 218, 220, 221, 223], "frequencies_at_zone_boundary_cm-1": {"q = (1/2, 0, 0)": [55, 55, 61, 61, 85, 85, 91, 91, 105, 105, 108, 108, 133, 133, 142, 142, 148, 148, 152, 152, 156, 156, 163, 163, 184, 184, 185, 185, 200, 200, 212, 212, 216, 216, 223, 223], "q = (0, 0, 1/2)": [58, 58, 64, 64, 84, 84, 92, 92, 107, 107, 107, 107, 124, 124, 137, 137, 148, 148, 155, 155, 164, 164, 165, 165, 176, 176, 184, 184, 205, 205, 208, 208, 218, 218, 221, 221], "q = (1/2, 0, 1/2)": [66, 66, 67, 67, 76, 76, 95, 95, 102, 102, 107, 107, 140, 140, 141, 141, 144, 144, 154, 154, 160, 160, 161, 161, 182, 182, 182, 182, 207, 207, 208, 208, 217, 217, 221, 221], "q = (0, 1/2, 0)": [69, 69, 86, 86, 87, 87, 92, 92, 110, 110, 112, 112, 131, 131, 146, 146, 151, 151, 152, 152, 169, 169, 170, 170, 188, 188, 191, 191, 211, 211, 211, 211, 218, 218, 223, 223], "q = (0, 1/2, 1/2)": [73, 73, 80, 80, 88, 88, 96, 96, 110, 110, 111, 111, 133, 133, 134, 134, 142, 142, 153, 153, 174, 174, 180, 180, 187, 187, 194, 194, 207, 207, 213, 213, 214, 214, 222, 222], "q = (1/2, 1/2, 0)": [81, 81, 81, 81, 99, 99, 99, 99, 106, 106, 106, 106, 134, 134, 134, 134, 156, 156, 156, 156, 169, 169, 169, 169, 187, 187, 187, 187, 214, 214, 214, 214, 218, 218, 218, 218], "q = (1/2, 1/2, 1/2)": [81, 81, 81, 81, 99, 99, 99, 99, 102, 102, 102, 102, 130, 130, 130, 130, 150, 150, 150, 150, 179, 179, 179, 179, 188, 188, 188, 188, 210, 210, 210, 210, 218, 218, 218, 218]}, "dispersion_cm-1": {"(ζ, 0, 0)": {"ζ = 0": [0, 0, 0, 88, 91, 93, 99, 101, 101, 106, 112, 124, 129, 131, 132, 144, 145, 146, 147, 151, 158, 158, 165, 171, 179, 183, 185, 190, 200, 200, 211, 214, 218, 220, 221, 223], "ζ = 1/4*": [31, 32, 48, 74, 86, 93, 94, 100, 104, 105, 111, 117, 124, 136, 141, 141, 144, 148, 150, 152, 158, 159, 165, 166, 181, 183, 186, 188, 198, 201, 212, 213, 216, 219, 222, 223], "ζ = 1/2": [55, 55, 61, 61, 85, 85, 91, 91, 105, 105, 108, 108, 133, 133, 142, 142, 148, 148, 152, 152, 156, 156, 163, 163, 184, 184, 185, 185, 200, 200, 212, 212, 216, 216, 223, 223]}, "(0, ζ, 0)": {"ζ = 0": [0, 0, 0, 88, 91, 93, 99, 101, 101, 106, 112, 124, 129, 131, 132, 144, 145, 146, 147, 151, 158, 158, 165, 171, 179, 183, 185, 190, 200, 200, 211, 214, 218, 220, 221, 223], "ζ = 1/4*": [51, 55, 78, 78, 89, 94, 99, 100, 102, 103, 107, 108, 130, 133, 136, 144, 151, 154, 156, 158, 160, 164, 175, 177, 180, 184, 186, 191, 203, 204, 207, 214, 218, 220, 224, 225], "ζ = 1/2": [69, 69, 86, 86, 87, 87, 92, 92, 110, 110, 112, 112, 131, 131, 146, 146, 151, 151, 152, 152, 169, 169, 170, 170, 188, 188, 191, 191, 211, 211, 211, 211, 218, 218, 223, 223]}, "(0, 0, ζ)": {"ζ = 0": [0, 0, 0, 88, 91, 93, 99, 101, 101, 106, 112, 124, 129, 131, 132, 144, 145, 146, 147, 151, 158, 158, 165, 171, 179, 183, 185, 190, 200, 200, 211, 214, 218, 220, 221, 223], "ζ = 1/4*": [30, 34, 44, 82, 88, 88, 97, 97, 103, 109, 111, 119, 123, 126, 136, 140, 141, 150, 155, 156, 158, 162, 162, 169, 177, 180, 183, 189, 202, 203, 209, 212, 217, 219, 221, 222], "ζ = 1/2": [58, 58, 64, 64, 84, 84, 92, 92, 107, 107, 107, 107, 124, 124, 137, 137, 148, 148, 155, 155, 164, 164, 165, 165, 176, 176, 184, 184, 205, 205, 208, 208, 218, 218, 221, 221]}}, "density_of_states": {"bin_width_cm-1": 20, "percent_of_modes": [0, 1, 2, 6, 12, 12, 8, 16, 10, 11, 16, 6]}, "mean_frequency_cm-1": 149, "mean_frequency_by_element_cm-1": {"Ho": 106, "Co": 164, "Ge": 176}, "debye_temperature_of_the_mean_frequency_K": 285, "widest_gap_cm-1": 0, "zero_point_energy_meV_per_atom": 27.6, "vibrational_free_energy_meV_per_atom": {"50 K": 27, "100 K": 23, "200 K": 3, "298 K": -29, "600 K": -170, "1000 K": -416}, "vibrational_entropy_J_per_K_mol_atoms": {"50 K": 3.5, "100 K": 12.2, "200 K": 26.2, "298 K": 35.5, "600 K": 52.5, "1000 K": 65.2}, "isochoric_heat_capacity_J_per_K_mol_atoms": {"50 K": 7.9, "100 K": 17.1, "200 K": 22.5, "298 K": 23.8, "600 K": 24.7, "1000 K": 24.8}, "isochoric_specific_heat_at_298_K_J_per_g_K": 0.241, "mean_on_site_force_constant_N_per_m": {"Ho": 122, "Co": 98, "Ge": 140}, "rms_displacement_along_one_axis_at_298_K_Å": {"Ho": 0.075, "Co": 0.081, "Ge": 0.072}, "rms_displacement_along_one_axis_at_0_K_Å": {"Ho": 0.033, "Co": 0.044, "Ge": 0.039}, "rms_displacement_by_axis_at_298_K_Å": {"Ho": {"a": 0.074, "b": 0.074, "c": 0.077}, "Co": {"a": 0.084, "b": 0.077, "c": 0.08}, "Ge": {"a": 0.072, "b": 0.067, "c": 0.078}}}, "ground_state": {"method": "r²SCAN", "program": "our DFT code", "energy_above_hull_meV_per_atom": 10, "magnetic_order_without_4f_moments": "antiferromagnetic"}, "notes_on_the_results": {"notes": ["The zone's boundary is listed only where a wave doubles the cell. The softest mode there has 68% of its kinetic energy on Ho, 19% on Ge and 13% on Co, and moves the atoms mostly along c. Ho moves furthest.", "The spectrum has no gap wider than 6 cm⁻¹.", "The forces are those of its calculated antiferromagnetic order at 0 K.", "The remaining notes are on the crystal's structure and ground state.", "The crystal lies 10 meV per atom above another structure of this formula, one built by analogy with a form of CeCoGe, in space group P4/nmm."]}, "run_times": {"this_property": ["Our DFT code, r²SCAN single point, 69 runs (spin-polarised): from 65 s (12 atoms, 512 k-points) to 55 min (48 atoms, 128 k-points) on 16 vCPUs, summing to 13 h.", "phonopy, phonon spectrum and thermal properties from given force constants (12 atoms): 2 s on 4 vCPUs (Intel Xeon).", "phonopy, phonon density of states from given force constants (12 atoms): 1 s on 4 vCPUs (Intel Xeon).", "phonopy, phonon dispersion from given force constants (12 atoms): 1 s on 4 vCPUs (Intel Xeon).", "Together these used 202 vCPU-hours."]}}